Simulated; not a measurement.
{"formula": "CaPtZn2Si", "space_group": "Imm2", "property": "optical response and colour of a metal", "method": {"name": "r²SCAN", "program": "dft", "known_error": "In our tests on 21 metals, its reflectance near 633 nm missed the measured one by 4 percentage points in the median, but by 19 to 28 in copper, TiN and AuAl₂, and in an earlier test by 38 in VN."}, "notes": ["The spectrum is that of independent particles, without local fields or spin–orbit coupling. The free electrons' damping isn't calculated, but taken as 0.1 eV. The transitions between bands are smeared by 0.1 eV, and their lifetimes, which would smooth peaks and dips, are left out.", "A reflectance is a flat surface's at normal incidence, and the colour is that of its mirror reflection in daylight. They and ε are means over polarisations. The film is free-standing and has that mean ε, and the sunlight is AM1.5G. The sphere is far smaller than the wavelength, and a value for a range is a mean over photon energy.", "The lowest plasmon is taken as the first energy at which ε₁ rises through zero with an ε₂ under 2, or under 5 if that zero is sharp. The strongest peak of energy loss can lie far higher. Over 8 eV ε₁ often grazes zero, so the plasmon can be many eV wide, and another zero could have counted. Its energy hasn't been tested against measurement."], "values": {"unscreened_plasma_energy_of_free_electrons_eV": 5.8, "least_unscreened_plasma_energy_over_polarisations_eV": 5.38, "polarisation_of_plasmon_and_onset": "along a", "lowest_plasmon_eV": 14.32, "interband_onset_eV": null, "reflectance_percent": {"450 nm": 49, "550 nm": 60, "633 nm": 67, "650 nm": 67}, "permittivity_at_633_nm": {"ε1": -11, "ε2": 12}, "interband_ε2": {"0.5 eV": 64, "0.75 eV": 46, "1 eV": 26, "1.25 eV": 21, "1.5 eV": 15, "2 eV": 11, "3 eV": 6.9, "5 eV": 6.6}, "plasmonic_quality_−ε1/ε2_at_633_nm": 0.9, "colour_CIELAB": {"L*": 82, "a*": 1, "b*": 11, "C*": 11}, "sunlight_absorbed_by_an_opaque_piece_percent": 33, "daylight_through_a_10_nm_film_percent": 39, "width_of_hyperbolic_range_eV": 0.0, "absorption_of_a_small_sphere_in_water_um2_per_um3": {"400 to 700 nm": 29, "700 to 1350 nm": 5.3}, "mean_interband_ε2_from_800_to_2500_nm": 32}, "structure": {"cell": {"a": 4.098, "b": 4.148, "c": 10.474}, "sites": [["Ca", "2a", 0, 0, 0], ["Pt", "2b", 0, 0.5, 0.239], ["Zn", "2a", 0, 0, 0.3876], ["Zn", "2b", 0, 0.5, 0.7481], ["Si", "2a", 0, 0, 0.6199]], "relaxed_in": "r²SCAN", "starting_structure": "a calculated one from the Alexandria database"}, "ground_state": {"method": "r²SCAN", "program": "dft", "energy_above_hull_meV_per_atom": 89, "magnetic_order": "none"}, "notes_on_the_results": {"notes": ["The free electrons' plasma energy is 5.80 eV (6.4 along a, 5.4 along b and 5.6 along c). The plasmon is given for light polarised along a, where the crystal conducts best. That polarisation's ε₁ first rises through zero at 4.27 eV, but with an ε₂ of 5.6 that is too damped to count as a plasmon. The lowest zero that is sharp, or has little loss, is the plasmon at 14.32 eV.", "For light polarised along a, the ε₂ of the transitions between bands is already over 1 at 0.3 eV, the lowest energy that is looked at, so no onset is given. A clear window, in which it stays under 1 just above the plasmon, is looked for only where the plasmon lies under 5 eV.", "At 633 nm, by axis, ε is −18 + 14i along a, −7.3 + 13i along b and −8.4 + 10i along c. Depending on the polarisation, it reflects 77% along a, 61% along b and 64% along c, a contrast of 17 points by the unrounded values.", "The absorption of a small sphere of it in water has no strong, clear peak between 0.5 and 5 eV, but rises to 67 μm² per μm³ by 5 eV. The sphere's plasmon needs ε₁ near −3.5 and a small ε₂.", "From 3.09 eV to 5.08 eV, ε₁ is negative for one polarisation and positive for another. But to count as hyperbolic it has to be larger in size than ε₂ in both, and no such range is 0.05 eV wide. Within that stretch it comes nearest at 3.24 eV, where ε is −1.3 + 6.0i along a, −1.1 + 9.0i along b and 1.2 + 5.5i along c."]}, "run_times": {"this_property": ["r²SCAN single point with independent-particle optics (5 atoms, 864 k-points, 67 bands, k·p interpolation between the k-points): 73 s on 4 vCPUs (Intel Xeon)."]}}